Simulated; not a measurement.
{"material": "amorphous C₅₁Si₄₉ at 2.547 g/cm³", "family": "covalent amorphous films", "design": {"base": "Si", "second": "C", "second_percent": 51, "third": null, "third_percent": 0, "fourth": null, "fourth_percent": 0, "packing": 98}, "nominal_atomic_percent": {"C": 51.0, "Si": 49.0}, "method": "One cell of this glass, which learned potentials quenched from the melt and DFT then relaxed. One cell's values scatter about the glass's. Springs hindered gas molecules from forming while it was hot, and where there is Si they also hinder any O from bonding to C or H. The density is an input. So fast a quench leaves far more dangling bonds than a real film has, and the composition may really crystallise or unmix. VASP then calculated the cells in r²SCAN+rVV10 at one k-point, without spin. A cell counts as relaxed if no force is over 0.15 eV/Å. A learned potential proposes how the ions follow a strain or a field, and directions in which it slides are pinned. That can leave one cell's modulus a fifth too high. The moduli are Voigt's averages, an upper bound. Neighbours are counted within 0.4 Å of the sum of their covalent radii but not across four-membered rings, and their means are over the atoms other than hydrogen. The mean bond length averages each kind of bond's median, and leaves out bonds to hydrogen. The formation energy is from the elements' crystals and molecules, whose runs had their own cutoff and k-meshes, with no correction. The electrons' responses are plain r²SCAN's. The spectrum is of independent electrons on a finer mesh, with the empty bands raised by HSE06's shift. The index is at 633 nm, from ε∞ in a finite field, with that spectrum's dispersion. A defect's absorption can pull a cell's index below √ε∞.", "check_against_measurements": {"summary": "Against measurements on deposited films, at their measured densities, this method's mean error, and its root-mean-square error in a change, were: Young's modulus 15% high and 31% (9 cases, and 4 with no value); index 31% high and 76% (10 cases, and 7 with no value); dielectric constant κ 4% low and 23% (13 cases, and 1 with no value). Over amorphous materials of all sorts, they were 1% high and 2% for 50 bond lengths, and 1% high and 13% for 53 coordination numbers. The index did no better than predicting no change. No formation energy or thermal conductivity was compared.", "properties": {"Young's modulus": {"bar": "missed, with an error in a change of 31%, against a bar of 22% and 143% for predicting no change", "least_change_taken_as_resolved": "37%"}, "dielectric constant κ": {"bar": "missed, with an error in a change of 23%, against a bar of 15% and 40% for predicting no change", "least_change_taken_as_resolved": "27%"}, "mean bond length": {"bar": "missed, with an error in a change of 2.7% among films, against a bar of 2% and 22% for predicting no change", "least_change_taken_as_resolved": "4%"}, "mean coordination number": {"bar": "missed, with an error in a change of 13% (15% among films), against a bar of 10% and 69% for predicting no change", "least_change_taken_as_resolved": "17%"}}, "failed": {"refractive index": "an error in a change of 76%, against a bar of 3.5% and 18% for predicting no change"}}, "atoms_in_the_cell": {"C": 51, "Si": 49}, "density_g_per_cm3": 2.547, "youngs_modulus_gpa": 233.65, "mean_coordination": 3.82, "mean_bond_length_angstrom": 1.905, "formation_energy_ev_per_atom": 0.282, "pressure_gpa": -8.753, "bulk_modulus_gpa": 114.647, "shear_modulus_gpa": 100.682, "hse06_gap_between_levels_at_gamma_ev": 0.317, "failures": ["It gave no response to a field. Its gap in r²SCAN is under 0.25 eV, which is too narrow for a finite field."], "structure_from_the_learned_potential": {"cubic_cell_side_angstrom": 10.904, "positions_angstrom": {"C": [[4.079, 3.025, 2.48], [7.004, 0.026, 9.91], [10.859, 1.263, 5.836], [3.802, 9.597, 5.639], [7.853, 1.361, 5.074], [4.016, 4.123, 5.507], [9.375, 9.535, 5.595], [5.077, 6.857, 4.34], [8.638, 9.035, 1.187], [6.733, 9.401, 4.027], [9.479, 0.974, 10.669], [1.208, 8.672, 3.986], [2.138, 5.876, 8.692], [9.191, 9.082, 8.78], [1.84, 9.406, 1.032], [10.626, 3.909, 9.565], [0.87, 0.713, 9.014], [5.178, 1.235, 4.669], [2.724, 1.457, 6.403], [3.05, 3.361, 8.405], [7.775, 3.308, 9.209], [2.246, 0.531, 3.478], [1.571, 8.919, 8.406], [6.565, 4.169, 4.79], [5.641, 4.89, 8.33], [10.675, 6.86, 7.231], [5.217, 2.212, 10.445], [0.527, 2.795, 3.562], [1.102, 9.507, 7.079], [6.537, 9.983, 6.909], [4.032, 8.904, 2.8], [1.14, 4.189, 6.402], [5.603, 2.292, 7.376], [10.736, 7.178, 10.497], [6.454, 0.587, 1.922], [8.859, 0.682, 7.897], [10.394, 5.945, 4.18], [2.84, 9.934, 0.137], [2.727, 5.867, 3.025], [9.952, 5.114, 1.685], [9.866, 8.559, 2.156], [4.021, 0.012, 8.562], [4.905, 5.874, 1.243], [7.888, 6.308, 10.478], [1.587, 2.688, 0.769], [9.265, 4.024, 6.26], [4.167, 10.322, 0.353], [7.52, 6.669, 2.668], [2.286, 6.805, 5.641], [2.172, 3.836, 0.339], [7.866, 6.933, 5.653]], "Si": [[7.179, 8.524, 2.316], [4.973, 3.119, 4.187], [1.256, 6.693, 4.001], [10.17, 4.161, 3.217], [7.699, 10.18, 8.361], [6.665, 0.422, 3.785], [5.254, 2.009, 1.288], [3.862, 1.733, 7.853], [6.337, 1.077, 6.194], [7.674, 8.76, 5.534], [4.736, 9.929, 7.186], [9.431, 6.603, 2.665], [8.025, 10.87, 0.627], [1.153, 0.593, 7.073], [5.233, 9.771, 1.687], [8.963, 7.939, 10.321], [7.437, 5.296, 8.987], [3.503, 4.682, 1.63], [5.611, 4.028, 6.514], [3.47, 0.533, 4.965], [8.189, 1.564, 9.407], [10.415, 9.5, 3.853], [0.395, 8.38, 0.917], [2.316, 9.635, 2.801], [10.015, 5.36, 10.863], [10.067, 10.817, 9.148], [2.643, 3.328, 6.454], [0.896, 7.29, 8.916], [2.169, 2.235, 2.585], [4.206, 6.983, 2.587], [10.88, 3.144, 5.669], [5.164, 0.381, 10.026], [1.616, 4.213, 9.418], [9.469, 6.012, 5.922], [6.679, 6.186, 1.072], [5.982, 3.087, 9.043], [3.807, 5.026, 8.592], [9.204, 0.516, 6.08], [2.299, 10.305, 9.317], [1.319, 5.885, 6.865], [8.216, 3.295, 4.85], [6.77, 6.114, 4.413], [2.109, 8.678, 5.681], [9.181, 4.033, 8.18], [0.149, 2.063, 10.391], [10.268, 8.688, 7.082], [3.612, 5.825, 4.793], [0.427, 0.933, 4.024], [4.958, 8.719, 4.384]]}}, "structure_relaxed_by_dft": {"cubic_cell_side_angstrom": 10.904, "positions_angstrom": {"C": [[4.081, 3.023, 2.467], [7.015, 10.903, 9.916], [10.86, 1.265, 5.834], [3.807, 9.622, 5.63], [7.851, 1.35, 5.077], [4.011, 4.121, 5.502], [9.387, 9.541, 5.604], [5.073, 6.859, 4.362], [8.632, 9.022, 1.184], [6.739, 9.405, 4.029], [9.484, 0.972, 10.689], [1.195, 8.683, 3.999], [2.154, 5.89, 8.674], [9.207, 9.067, 8.774], [1.843, 9.4, 1.019], [10.629, 3.896, 9.569], [0.865, 0.724, 9.016], [5.168, 1.244, 4.656], [2.72, 1.482, 6.407], [3.049, 3.381, 8.418], [7.779, 3.305, 9.231], [2.232, 0.532, 3.486], [1.565, 8.94, 8.397], [6.557, 4.171, 4.764], [5.662, 4.906, 8.299], [10.684, 6.864, 7.243], [5.207, 2.219, 10.444], [0.515, 2.806, 3.579], [1.134, 9.516, 7.104], [6.559, 9.912, 6.912], [4.024, 8.894, 2.802], [1.13, 4.199, 6.38], [5.602, 2.301, 7.369], [10.744, 7.177, 10.501], [6.451, 0.577, 1.91], [8.847, 0.692, 7.907], [10.4, 5.946, 4.175], [2.856, 9.943, 0.13], [2.723, 5.865, 3.021], [9.928, 5.134, 1.684], [9.861, 8.549, 2.167], [4.029, 0.027, 8.556], [4.912, 5.88, 1.251], [7.942, 6.253, 10.511], [1.572, 2.683, 0.778], [9.27, 4.026, 6.248], [4.198, 10.284, 0.335], [7.498, 6.671, 2.679], [2.305, 6.814, 5.633], [2.163, 3.858, 0.352], [7.875, 6.928, 5.649]], "Si": [[7.17, 8.523, 2.324], [4.964, 3.126, 4.173], [1.261, 6.702, 3.996], [10.198, 4.182, 3.201], [7.714, 10.165, 8.36], [6.655, 0.424, 3.774], [5.253, 2.024, 1.288], [3.864, 1.751, 7.847], [6.318, 1.111, 6.173], [7.668, 8.768, 5.546], [4.758, 9.935, 7.17], [9.407, 6.628, 2.686], [8.018, 10.858, 0.636], [1.157, 0.631, 7.075], [5.244, 9.75, 1.693], [8.965, 7.937, 10.33], [7.466, 5.238, 9.015], [3.477, 4.687, 1.617], [5.602, 4.037, 6.503], [3.455, 0.55, 4.962], [8.186, 1.559, 9.434], [10.403, 9.504, 3.85], [0.414, 8.359, 0.938], [2.31, 9.636, 2.8], [9.936, 5.361, 10.833], [10.053, 10.822, 9.155], [2.634, 3.353, 6.461], [0.849, 7.247, 8.895], [2.158, 2.239, 2.585], [4.213, 6.976, 2.609], [10.892, 3.144, 5.607], [5.188, 0.377, 10.023], [1.622, 4.222, 9.426], [9.47, 6.0, 5.924], [6.692, 6.138, 1.086], [5.979, 3.09, 9.033], [3.831, 5.046, 8.605], [9.208, 0.516, 6.094], [2.313, 10.376, 9.324], [1.333, 5.882, 6.842], [8.201, 3.288, 4.869], [6.762, 6.113, 4.415], [2.13, 8.669, 5.657], [9.199, 3.999, 8.171], [0.149, 2.068, 10.418], [10.243, 8.686, 7.075], [3.606, 5.814, 4.781], [0.414, 0.921, 4.027], [4.957, 8.719, 4.387]]}}, "run_times": ["melt and quenches on learned NEPs in LAMMPS, and an anneal on PET-MAD-S 1.6, 6 runs (100 atoms): 5,727 to 6,623 s each on 4 vCPUs (AMD EPYC).", "r²SCAN+rVV10 relaxation in VASP, 5 runs (100 atoms): 322 to 830 s each on 16 vCPUs (AMD EPYC, Intel Xeon).", "a step, with no result, 4 runs: 62 to 97 s each on 16 vCPUs (AMD EPYC).", "r²SCAN+rVV10 elastic constants in VASP, 5 runs (100 atoms): 620 to 1,004 s each on 16 vCPUs (AMD EPYC).", "HSE06 levels in VASP, 4 runs (100 atoms): 109 to 595 s each on 16 vCPUs (AMD EPYC, Intel Xeon).", "r²SCAN optical spectrum in VASP, 4 runs (100 atoms): 508 to 1,098 s each on 16 vCPUs (AMD EPYC)."]}